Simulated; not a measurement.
{"step": "H in the O vacancy + H on a nearby anion → the vacancy + H₂, in a cell of charge +2", "site": "a vacancy of O", "place": "0.7 Å into the amorphous InGa₃Zn₂O₈ from interface 2, amorphous InGa₃Zn₂O₈ over amorphous HfO₂", "stack": "amorphous HfO₂ on amorphous InGa₃Zn₂O₈", "series": ["the reactions of one O vacancy (at O238, a vacancy of O) in a stack of amorphous HfO₂ on amorphous InGa₃Zn₂O₈, by the reagent", "the step H in the O vacancy + H on a nearby anion → the vacancy + H₂, in a cell of charge +2, at the O vacancy of amorphous InGa₃Zn₂O₈ in a stack of amorphous HfO₂ on amorphous InGa₃Zn₂O₈, by its depth at interface 2, amorphous InGa₃Zn₂O₈ over amorphous HfO₂", "H in the O vacancy + H on a nearby anion → the vacancy + H₂, in a cell of charge +2, at the vacancy that O238 leaves in a stack of amorphous HfO₂ on amorphous InGa₃Zn₂O₈, and in stacks made from the same glass, by the channel's share of In among In and Ga"], "model": "The clean cell has 260 atoms and is 11.0 × 11.0 Å in the plane. It repeats 14 Å of amorphous InGa₃Zn₂O₈ and 12 Å of amorphous HfO₂, with no vacuum. The periodic stack has 14 Å of amorphous InGa₃Zn₂O₈ and 12 Å of amorphous HfO₂, with two abrupt interfaces and no hydrogen. Both glasses were melted and quenched together, with walls to keep their cations from mixing, on the learned potential NEP89, and then annealed on the learned potential PET-MAD, while a restraint kept the layers from polarising along the normal. This one was chosen from 8 that r²SCAN relaxed, by their energies, gaps, built-in fields and odd coordinations. It was quenched as InGaZnO₄, and Ga then replaced half of the In, evenly in depth and on the sites with fewer neighbours. r²SCAN aged it by keeping whichever of 601 local disturbances lowered it, and relaxed its atoms and its period at a fixed area. The glass rearranged on that replacement, with atoms moving by up to 2.3 Å, so a site may have other neighbours than in the InGaZnO₄ stack. It is one model of many possible local structures.", "method": "Plane-wave PAW DFT in our DFT code, with waves that fade out about a cutoff of 510 eV and end at 561, the one k-point (¼, ¼, ¼) and 0.01 eV of Gaussian smearing. A model of springs sketched routes for this step, with its possible partners and the sides from which they meet. A learned potential followed those, and proposed 4 routes. The meta-GGA r²SCAN took a single point at each one's top, and relaxed the ends of each, with all atoms free in a fixed lattice. It ran a climbing-image nudged elastic band of five inner images on 1 of them. The screened hybrid HSE06 then relaxed that route's ends and band again. The values in the double range-separated hybrid HISS are single points on HSE06's structures. A charge's periodic images are removed by this study's own solution of Komsa and Pasquarello's model for layered dielectrics. A band edge is the bulk's in the same functional, lined up by the potential in its layer. Every functional's start, top and end were solved with a search for lower electronic states. This is one step at one site of one model, and another mechanism can be lower. The energies have no vibrations, tunnelling or temperature.", "known_errors": "Against 10 measured activation energies of H₂'s reaction with dangling bonds and of the H's loss, with zero-point terms, HSE06 was 0.35 eV off on average (16% of their size). That missed our marks, but beat predicting no change between like cases. The others' mean misses were: HISS 0.36 eV (17%), r²SCAN 0.39 eV (18%). At the Si and Ge of a channel, its barriers counted from H₂ in the gas were on average 0.33 eV too low (21%), and its energies to free an H atom 0.48 eV too high (18%). Some of the measured barriers count from H₂ dissolved in the oxide, which could move that first error by 0.1 eV (6%) either way. Those are all in Si, SiGe, SiC or SiO₂, and no other material's, passivant's or step's energy was checked. In 162 cases drawn at random, a wider search from another seed found a top over 0.1 eV lower in r²SCAN for 11, by up to 1.05 eV (65% of its barrier). In 124 cases, VASP's r²SCAN barrier on the same structures differed by 0.01 eV on average (0.9%).", "notes": ["In r²SCAN another route's start, with the reactants placed otherwise, lies 0.72 eV under this one's, so the barrier from there is that much higher.", "The two paths differ in whether O67–Hf155, Hf175–O189, Zn44–O230, O67–Hf145, O125–Hf155, Hf149–H262 and Ga36–O102 change, so some of the functionals' spread may come from that.", "HSE06's start relaxed to another structure than r²SCAN's, with an atom over 0.7 Å away, so their reaction energies and the barriers from there can't be compared."], "conventions": "The reaction energy is the end's less the start's. Each is this route's own local minimum, with the reactants or the products side by side, and their lowest form can lie well under it. Atoms keep their numbers in the clean stack, but for added ones and the site's own H, which follow those, and z runs across the layers. Each near atom is given in one periodic image, so a bond may cross the cell's edge. An IAO charge is an atom's charge in our DFT code's intrinsic atomic orbitals. This thin cell's gap is wider than the bulk's, so it can hold a carrier on atoms that it would leave in a thick layer.", "bonds_in_HSE06": {"broken": ["Zn46–H261", "O67–Hf155", "Hf149–H261", "Hf175–O189", "O256–H262"], "formed": ["Zn44–O230", "O67–Hf145", "O125–Hf155", "Hf149–H262", "H261–H262"]}, "barrier_eV": {"HSE06": 0.78, "HISS": 0.93, "r²SCAN": 0.37}, "reverse_barrier_eV": {"HSE06": 0.17, "HISS": 0.21, "r²SCAN": 0.19}, "reaction_energy_eV": {"HSE06": 0.61, "HISS": 0.72, "r²SCAN": 0.18}, "agreement_of_the_functionals": "The hybrids' path and the others' join different structures, so their values can't be compared.", "paths": {"HSE06": {"distance_along_it_angstrom": [0.0, 0.69, 1.39, 2.09, 2.79, 3.25, 3.86], "uncorrected_energy_eV": [0.0, 0.13, 0.26, 0.3, 0.76, 0.63, 0.57], "lengths_angstrom": {"Ga35–H261": [2.88, 2.87, 2.88, 2.86, 2.79, 2.71, 2.75], "Zn44–O230": [2.75, 2.49, 2.39, 2.3, 2.26, 2.25, 2.24], "Zn46–H261": [1.65, 1.68, 1.7, 1.72, 1.88, 2.04, 2.2], "O67–Hf145": [3.57, 3.42, 2.98, 2.54, 2.49, 2.49, 2.52], "O67–Hf155": [2.21, 2.47, 3.09, 3.51, 3.63, 3.65, 3.63], "O125–Hf155": [3.51, 3.26, 2.87, 2.58, 2.54, 2.53, 2.56], "Hf149–H261": [2.03, 2.05, 2.07, 2.12, 2.3, 2.38, 2.4], "Hf149–H262": [2.56, 2.5, 2.45, 2.37, 2.18, 2.23, 2.25], "Hf175–O189": [2.78, 2.95, 3.17, 3.36, 3.38, 3.39, 3.37], "O256–H262": [0.96, 0.96, 0.97, 0.98, 1.36, 1.75, 2.02], "H261–H262": [1.88, 1.71, 1.6, 1.5, 0.9, 0.78, 0.76]}}, "r²SCAN": {"distance_along_it_angstrom": [0.0, 0.32, 0.83, 1.29, 1.66, 2.0, 2.4], "uncorrected_energy_eV": [0.0, 0.0, 0.08, 0.36, 0.26, 0.19, 0.16], "lengths_angstrom": {"Ga35–H261": [2.9, 2.9, 2.85, 2.81, 2.75, 2.73, 2.79], "Ga36–O102": [2.65, 2.48, 2.27, 2.25, 2.24, 2.22, 2.21], "Zn46–H261": [1.68, 1.69, 1.73, 1.86, 1.99, 2.11, 2.22], "Hf149–H261": [2.08, 2.09, 2.2, 2.3, 2.36, 2.4, 2.38], "O256–H262": [0.98, 0.98, 1.01, 1.34, 1.67, 1.86, 2.03], "H261–H262": [1.56, 1.54, 1.34, 0.91, 0.79, 0.77, 0.76]}}}, "hydrogen's_vibrations_in_r²SCAN": {"moving_atoms_with_all_others_held": ["H261", "H262"], "harmonic_modes_per_cm": {"start": [686, 794, 848, 1020, 1539, 3306], "top": ["500i", 508, 837, 1232, 1584, 2166], "end": [350, 446, 661, 762, 1067, 4033]}, "zero_point_energy_to_add_eV": {"barrier": {"H": -0.116, "D": -0.082}, "reverse_barrier": {"H": -0.062, "D": -0.044}, "reaction_energy": {"H": -0.054, "D": -0.038}}}, "rates": {"about": "Estimates as (kT/h) exp(−barrier/kT), with any zero-point term above, and with no entropy or tunnelling. They are for atoms that already lie as at that end, so the supply of a reactant isn't in them. A barrier under 0.15 eV has none, nor has a path with no top between its ends, or an end that is held or that lies over a dip. The isotope ratio is from the harmonic partition functions of the modes above. An error of 0.1 eV is a factor of 18 at 125 °C, and of 6 at 400 °C.", "forward at 125 °C": {"log10_per_second": {"HSE06": 4.5, "HISS": 2.6, "r²SCAN": 9.7}, "rate_over_that_with_D_for_every_moving_H": 2.8}, "forward at 400 °C": {"log10_per_second": {"HSE06": 8.2, "HISS": 7.1, "r²SCAN": 11.2}, "rate_over_that_with_D_for_every_moving_H": 2.0}}, "electrons_in_HSE06": {"gap of amorphous InGa₃Zn₂O₈, eV": 2.86, "start": {"iao_charges": {"H261": -0.46, "H262": 0.34, "Ga35": 1.05, "Zn46": 1.45, "Hf149": 1.48, "O256": -0.79}}, "top": {"iao_charges": {"H261": -0.22, "H262": 0.16, "Ga35": 1.05, "Zn46": 1.46, "Hf149": 1.52, "O256": -0.83}}, "end": {"iao_charges": {"H261": 0.02, "H262": 0.02, "Ga35": 1.05, "Zn46": 1.46, "Hf149": 1.51, "O256": -0.84}}}, "ends_in_HSE06": {"start": [{"atom": "H261", "bonds_angstrom": {"Zn46": 1.654, "Hf149": 2.03}, "bond_angles_degrees": [132.3]}, {"atom": "H262", "bonds_angstrom": {"O256": 0.961}}, {"atom": "Ga35", "bonds_angstrom": {"O234": 1.796, "O62": 1.867, "O103": 1.877, "O134": 1.906}, "bond_angles_degrees": [91.3, 102.2, 104.6, 111.7, 112.6, 133.5]}, {"atom": "Zn46", "bonds_angstrom": {"H261": 1.654, "O96": 1.969, "O99": 1.977, "O81": 2.019}, "bond_angles_degrees": [84.9, 94.0, 99.7, 114.9, 119.7, 144.9]}, {"atom": "Hf149", "bonds_angstrom": {"O183": 1.994, "O244": 2.007, "H261": 2.03, "O108": 2.062, "O207": 2.09, "O256": 2.261}}, {"atom": "O256", "bonds_angstrom": {"H262": 0.961, "Hf149": 2.261, "Hf155": 2.27, "Hf162": 2.828}, "bond_angles_degrees": [93.6, 94.3, 96.7, 111.3, 116.3, 130.1]}], "end": [{"atom": "H261", "bonds_angstrom": {"H262": 0.763}}, {"atom": "H262", "bonds_angstrom": {"H261": 0.763, "Hf149": 2.249}, "bond_angles_degrees": [92.3]}, {"atom": "Ga35", "bonds_angstrom": {"O234": 1.799, "O62": 1.85, "O134": 1.872, "O103": 1.897}, "bond_angles_degrees": [89.0, 102.0, 107.7, 112.8, 114.8, 130.5]}, {"atom": "Zn46", "bonds_angstrom": {"O99": 1.904, "O96": 1.915, "O81": 1.984}, "bond_angles_degrees": [107.1, 112.6, 140.3]}, {"atom": "Hf149", "bonds_angstrom": {"O183": 1.948, "O244": 2.015, "O207": 2.06, "O108": 2.063, "O256": 2.131, "H262": 2.249}}, {"atom": "O256", "bonds_angstrom": {"Hf155": 2.065, "Hf149": 2.131, "Hf162": 2.328}, "bond_angles_degrees": [101.6, 125.6, 128.2]}]}, "near_atoms_in_HSE06_angstrom": {"start": {"H262": [0.81, -0.34, -0.11], "H261": [-0.96, 0.09, 0.36], "O256": [0.89, -0.48, -1.05], "Zn46": [-0.53, 1.61, 0.85], "Hf149": [-1.32, -0.69, -1.48], "O99": [0.32, 2.73, -0.54], "Zn50": [2.12, 0.49, 1.68], "O62": [-1.56, -2.41, 0.77], "O103": [0.62, -0.72, 2.82], "Hf155": [2.5, -2.07, -0.84], "Hf162": [2.02, 2.07, -1.52], "O108": [-2.01, 1.17, -2.02], "O125": [2.97, 1.3, 0.03], "Ga35": [-0.73, -1.95, 2.37], "O96": [0.8, 1.82, 2.3], "O81": [-2.09, 1.45, 2.12], "O230": [2.63, -1.29, 1.06], "O186": [1.03, -3.16, 0.25], "O244": [-1.02, -2.61, -1.99], "O207": [-3.31, -1.1, -1.01], "O183": [-0.8, -0.55, -3.4], "Zn54": [-0.84, 0.69, 3.52], "O247": [1.1, 1.66, -3.36], "Ga31": [-3.41, -2.07, 0.56], "O234": [-1.86, -1.2, 3.55], "O189": [1.68, -2.74, -2.66], "O106": [3.51, -1.0, -2.38], "O74": [-2.8, 3.27, -0.51], "Ga27": [-3.82, 0.73, 2.18], "Zn44": [1.81, -3.77, 1.91], "O134": [-0.01, -3.58, 3.03], "Zn49": [0.88, 3.69, 2.81], "Hf175": [-0.69, -2.49, -4.11], "Zn43": [-2.63, 3.2, 2.73], "O203": [-3.26, -3.63, 2.99], "O67": [3.11, -4.18, -1.05], "Hf145": [4.67, 3.83, -2.24]}, "top, those over 0.1 Å from the start": {"H262": [0.0, 0.0, 0.0], "H261": [-0.74, 0.09, 0.5], "O256": [0.8, -0.26, -1.06], "Zn46": [-0.36, 1.83, 1.09], "O99": [0.29, 2.62, -0.55], "Zn50": [2.16, 0.39, 1.71], "O62": [-1.45, -2.39, 0.73], "O103": [0.53, -0.61, 2.84], "Hf155": [2.39, -1.59, -0.76], "Hf162": [1.97, 1.74, -1.53], "O125": [3.06, 0.76, -0.07], "O96": [1.16, 1.95, 2.28], "O81": [-1.99, 1.38, 2.11], "O230": [2.57, -1.51, 1.37], "O186": [1.23, -3.17, 0.07], "O244": [-0.86, -2.61, -2.03], "O207": [-3.27, -1.22, -1.03], "O183": [-1.0, -0.59, -3.48], "Zn54": [-1.03, 0.52, 3.69], "Ga31": [-3.33, -2.14, 0.56], "O234": [-1.85, -1.3, 3.59], "O189": [2.09, -2.85, -2.4], "O106": [3.48, -0.77, -2.41], "Zn44": [1.96, -3.64, 1.81], "Zn49": [0.96, 3.81, 2.88], "Hf175": [-0.78, -2.54, -4.15], "O67": [3.36, -5.06, -1.18], "Hf145": [4.5, 3.9, -2.04]}, "end, those over 0.1 Å from the start": {"H262": [-0.52, -0.12, 0.48], "H261": [-1.23, 0.06, 0.7], "O256": [0.8, -0.25, -1.04], "Zn46": [-0.31, 2.0, 1.18], "Hf149": [-1.21, -0.66, -1.59], "O99": [0.27, 2.62, -0.52], "Zn50": [2.16, 0.37, 1.69], "O62": [-1.44, -2.53, 0.82], "O103": [0.52, -0.62, 2.83], "Hf155": [2.35, -1.59, -0.76], "Hf162": [1.96, 1.71, -1.52], "O125": [3.08, 0.76, -0.07], "O96": [1.23, 1.96, 2.33], "O81": [-1.96, 1.39, 2.1], "O230": [2.58, -1.52, 1.38], "O186": [1.23, -3.17, 0.07], "O244": [-0.84, -2.6, -2.02], "O207": [-3.11, -1.12, -0.93], "O183": [-0.96, -0.58, -3.52], "Zn54": [-1.03, 0.5, 3.7], "Ga31": [-3.29, -2.13, 0.57], "O234": [-1.85, -1.31, 3.61], "O189": [2.08, -2.85, -2.41], "O106": [3.44, -0.75, -2.42], "Zn44": [1.98, -3.63, 1.81], "Zn49": [0.99, 3.86, 2.92], "Hf175": [-0.79, -2.55, -4.15], "O67": [3.36, -5.05, -1.17], "Hf145": [4.49, 3.88, -2.04]}}, "run_times": ["r²SCAN relaxation in our DFT code (260 atoms): 227 s on 16 vCPUs (AMD EPYC).", "r²SCAN single point with a search for lower states in our DFT code, 4 runs (260 to 261 atoms): 181 to 357 s each on 32 vCPUs (AMD EPYC, Intel Xeon).", "sketches of the reaction's routes from a model of springs: 5 s on 2 vCPUs (AMD EPYC).", "searches for saddles and their ends with a learned potential, and not DFT (261 atoms): 44 s on one shared H100.", "r²SCAN single point in our DFT code, 4 runs (261 atoms): 70 to 178 s each on 16 vCPUs (AMD EPYC, Intel Xeon).", "r²SCAN relaxation of a reaction's end in our DFT code, 8 runs (261 atoms): 214 to 721 s each on 16 vCPUs (AMD EPYC, Intel Xeon).", "r²SCAN elastic band in our DFT code (261 atoms): 607 s on 32 vCPUs (AMD EPYC).", "HSE06 relaxation in our DFT code (260 atoms): 405 s on 32 vCPUs (AMD EPYC).", "HSE06 single point with a search for lower states in our DFT code (260 atoms): 1,134 s on 32 vCPUs (AMD EPYC).", "HSE06 relaxation of a reaction's end in our DFT code, 2 runs (261 atoms): 32 to 36 s each on one H200.", "HSE06 elastic band in our DFT code (261 atoms): 133 s on one H200.", "HSE06 single point with a search for lower states in our DFT code, 3 runs (261 atoms): 64 to 71 s each on one H200.", "HISS single point with a search for lower states in our DFT code, 3 runs (261 atoms): 81 to 103 s each on one H200.", "HISS single point with a search for lower states in our DFT code (260 atoms): 1,857 s on 32 vCPUs (Intel Xeon).", "r²SCAN displacements of hydrogen in our DFT code, 3 runs (261 atoms): 608 to 784 s each on 16 vCPUs (AMD EPYC, Intel Xeon)."]}